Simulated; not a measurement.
{"formula": "Hg2P2Se6", "space_group": "C2/c", "property": "point defect", "of": {"defect": "Br on Se's site", "site": ["Se", "8f", 0.2142, 0.1096, 0.1583]}, "method": {"name": "r²SCAN+rVV10 supercell at one k-point, searched from several starting structures in PBEsol, corrected for its size, and set against HSE06's band edges", "program": "VASP 6.6.1, with our DFT code for the band edges and the permittivity, and pydefect 0.10.1 for the correction"}, "notes": ["Br₂ is taken as no richer than at 1000 K and 1 bar, and all else is at 0 K.", "Only the nearest neighbours are listed, so longer bonds may be left out.", "The remaining notes are on the crystal's structure and ground state.", "The gap in r²SCAN+rVV10 is typically 20 to 30% too narrow, by our tests."], "values": {"host_band_gap_eV": 1.9, "stable_charges": [1, -1], "transition_levels": [{"charges": "+1/-1", "above_valence_band_eV": 1.16, "below_conduction_band_eV": 0.73}], "formation_energy_with_fermi_level_at_valence_band_top_eV": {"+1": 0.01, "0": 1.38, "-1": 2.34}, "formation_energy_with_fermi_level_in_mid_gap_eV": 0.96, "growth_for_these_energies": {"favours_the_defect": "most", "chemical_potentials_from_elements_at_0_K_eV": {"Br": -1.08, "Se": -0.22}, "in_equilibrium_with": ["Br₂ gas at 1000 K and 1 bar", "elemental P", "solid HgSe from the Materials Project"]}, "capture_of_a_carrier": {"charge_before": -1, "captures": "hole", "zero_phonon_line_eV": 0.96, "relaxation_energy_eV": 0.54, "mean_phonon_energy_meV": 13, "huang_rhys_factor": 40.6, "classical_barrier_to_nonradiative_capture_eV": 0.08, "emission_peak_if_radiative_eV": 0.42, "emission_width_at_300_K_eV": 0.4}}, "structure": {"cell": {"a": 6.572, "b": 11.445, "c": 13.691, "beta": 98.28}, "sites": [["Hg", "8f", 0.1765, 0.0918, 0.4393], ["P", "8f", 0.206, 0.2339, 0.9168], ["Se", "8f", 0.1188, 0.4186, 0.1227], ["Se", "8f", 0.1279, 0.1996, 0.6124], ["Se", "8f", 0.2142, 0.1096, 0.1583]], "relaxed_in": "r²SCAN+rVV10", "starting_structure": "a measured one from the Crystallography Open Database"}, "ground_state": {"method": "r²SCAN+rVV10", "program": "our DFT code", "energy_above_hull_meV_per_atom": 0, "magnetic_order": "none"}, "notes_on_the_results": {"notes": ["Charges from +1 to −1 were calculated, in a supercell of 60 atoms whose images lie 11.4 Å apart. There, at one mean-value k-point, away from Γ, VASP relaxed twelve defect structures with PBEsol, and then, with r²SCAN+rVV10, the best at each charge that the defect held. A relaxation stops, often at its first step in the second functional, once it is predicted to gain under 4 meV more in the first or 8 meV in the second, and that gain is counted. One that runs out of steps may have up to 50 meV left. The size correction (after Kumagai and Oba) uses a static permittivity taken as 7.7 to 17.9 by axis. In our DFT code's perturbation theory with r²SCAN a polar vibration is too near zero in frequency to fix the permittivity, and that vibration is taken as real and very soft. Of three sites it is on the one that is lowest at a charge of +1, by 0.11 and 0.23 eV in PBEsol. Its other charges were started only there, and on another site its levels may differ.", "Aligned by the mean electrostatic potential, HSE06's valence-band top lies 0.25 eV below r²SCAN+rVV10's, and its conduction-band bottom 0.24 eV above r²SCAN+rVV10's, whose gap is 1.40 eV with the supercell's settings. These values leave out spin–orbit coupling, which narrows the ground state's gap by 0.04 eV. Unless it is said below, a deep level stays put while those edges move, so its depth changes by that edge's shift.", "The level (+1/−1) takes more than one electron at once (negative U), and there the charge 0 lies 0.20 eV higher.", "At a charge of +1, it has 1 P at 2.22 Å, where Se had 1 P at 2.17 Å, and one Hg atom has moved 0.8 Å away from the defect's site. At a charge of −1, it has 2 Hg at 2.73 to 3.20 Å, 1 P at 3.11 Å and 1 Se at 3.32 Å, where Se had 1 P at 2.17 Å and 1 Hg at 2.73 Å, and lies 1.0 Å off the site.", "At a charge of −1 the defect can capture a hole from the valence-band top, which frees 0.96 eV. The atoms then move, by 9.8 amu^½ Å in mass-weighted distance, and give 0.54 eV to phonons, so the emission peaks at 0.42 eV. Of that relaxation, 0.07 eV is the correction for the cell's size, mostly for the ions' polarisation beyond it. The motion and its forces are only those within the cell. By the forces that set off that motion, the phonons' mean energy is 13 meV, and so the Huang–Rhys factor is 41. That makes the band 0.20 eV wide at half its height in the cold, and 0.40 eV at 300 K. The two states' parabolas cross 0.08 eV up, which is the classical barrier to capture without light. Any error in HSE06's gap passes into these energies. This capture is at the level (0/−1), 0.96 eV above the valence-band top and 0.93 eV below the conduction-band bottom. That isn't among the levels above, since the state at a charge of 0 misses being stable by 0.20 eV where it comes nearest. In that state, with one unpaired electron and 68% of the atoms' spin on one Br and one P, it has 1 P at 2.62 Å and 1 Hg at 2.99 Å, where Se had 1 P at 2.17 Å and 1 Hg at 2.73 Å, and lies 0.4 Å off the site. Stiff modes rule the phonons' mean energy, so the Huang–Rhys factor is a lower bound. In our tests in GaN, this method's emission peaks were 0.15 to 0.9 eV too low."], "on_the_method": {"known_error": "Twenty donors' levels were 0.15 eV from measured ones on average, but the seven deeper than 0.1 eV were 0.4 off and the worst 1.4; formation energies were 0.5 eV off for Schottky and Frenkel pairs, nearly all in halides, and a like calculation of neutral oxygen vacancies was 0.8 eV off."}}, "run_times": {"this_property": ["Our DFT code, r²SCAN single point (20 atoms, 24 k-points): 17 s on 4 vCPUs (AMD EPYC).", "Our DFT code, r²SCAN single point (20 atoms, 105 k-points): 13 s on 16 vCPUs (AMD EPYC).", "Our DFT code, r²SCAN single point with band energies, 3 runs (20 atoms): from 7 s (45 k-points, bands at 4 k-points) to 27 s (24 k-points, bands at 67 k-points) on 16 vCPUs, summing to 53 s.", "Our DFT code, r²SCAN single point with band energies, 2 runs (20 atoms, 24 k-points): 19 s (bands at 5 k-points) and 24 s (bands at 8 k-points) on 4 vCPUs (AMD EPYC).", "Our DFT code, HSE06 single point with band energies (20 atoms, 30 k-points, bands at 4 k-points): 3.0 min on 32 vCPUs (Intel Xeon).", "Our DFT code, r²SCAN DFPT Γ-point phonons, permittivity and Born charges with their ground state (20 atoms, 50 k-points, further k-points of its own for the field's response): 1.8 min on 16 vCPUs (AMD EPYC).", "pydefect, finite-size charge corrections, 30 runs: 2 to 5 s each on 4 vCPUs, summing to 86 s.", "Its runs, timed or not, include those on the perfect crystal, and any on an element, but not those behind its hull of competing phases."]}}